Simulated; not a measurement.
{"material": "amorphous SiO₂/largely crystalline HfO₂ with an oxide layer of 50% Ca and 50% Dy", "family": "dipole layers between amorphous silica and largely crystalline hafnia", "design": {"dopant": "Ca", "codopant": "Dy", "share": 50}, "added_cations_1e14_per_cm2": {"Ca": 3.63, "Dy": 3.63}, "method": "Learned potentials made this structure. NEP89 quenched the two films, and PET-MAD relaxed them, and then, with every mass set to 25 u, melted the middle of the stack at 5000 K, held it at 3200 K for 4.5 ps, cooled it to 1400 K in 9 ps and then to 100 K, and relaxed it. r²SCAN in our DFT code at 500 eV (PAW, Γ point, dipole correction) then relaxed it for up to 12 steps, towards 0.12 eV/Å. Atoms tagged 0 stayed where the potentials put them, and those tagged 2 moved as one body. The undoped stacks' and crystalline oxides' values were calculated beforehand in our DFT code, with the same PAW files. A threshold shift is the vacuum step of a blank, which is the same stack with a layer of HfO₂, less this stack's. The learned potential is poor for open 4f shells, so it melted Y in place of Dy, and only the DFT relaxation tells the two apart. There Dy is trivalent, with its 4f electrons held in the core, so their levels are left out of the gap.", "check_against_measurements": "This method missed its check: for six elements, differences between mean shifts were 0.32 V off, where 0.25 was allowed and predicting no change gives 0.44. That supports a large change's direction, and not its size. The other quantities are unchecked. No measured shift was compared for Ca. Measured with Dy alone, in other stacks: about −0.25 V from a 1 nm cap, of which an unknown share reached the interface (Van Elshocht et al., Journal of Vacuum Science and Technology B 27, 209, 2009).", "limits": "There is no silicon channel, gate metal or fixed charge, and the layer was put at the interface by hand. The potentials have no explicit long-range electrostatics. PET-MAD's energies favour large dipoles more than r²SCAN's do, so it probably exaggerates differences between layers. The slab's free faces can set its gap. The melt's height is fixed by an assumed volume for each oxide, which the added thickness mostly repeats.", "note": "This is one small glass. Its step scatters from glass to glass by 0.6 to 1.2 V, depending on the layer, so only the mean of many is a prediction. A state's shares are as our DFT code divides it among the atoms, and another division would give other shares.", "caution": "Some of these results are doubtful; see the notes after them.", "zero_of_the_shifts": "The blank only adds HfO₂ to HfO₂, which should shift nothing, yet its vacuum step lies 0.26 ± 0.05 V from that of the stack with no layer, for an unknown cause. So the zero of these shifts is unsure by about that much, and those from the blank were mostly more negative than the measured ones.", "threshold_shift_of_all_cells_V": {"mean": -0.68, "standard_error": 0.082, "cells": 128, "mean_from_the_stack_with_no_layer": -0.415}, "r2SCAN": {"vacuum_step_hafnia_less_silica_eV": -0.317, "slab_gap_eV": 4.123, "highest_filled_state_shares": {"O": 0.96, "Si": 0.0, "Hf": 0.04, "Dy": 0.0, "Ca": 0.0}, "lowest_empty_state_shares": {"O": 0.43, "Si": 0.01, "Hf": 0.56, "Dy": 0.0, "Ca": 0.0}, "threshold_shift_V": -1.098, "largest_force_left_eV_per_angstrom": 0.103, "dopants": {"Ca": {"effective_coordination_number": 4.82, "oxygen_bond_angstrom": 2.353, "share_of_its_oxygens_on_Si": 0.56, "share_of_its_oxygens_on_Hf": 0.5}, "Dy": {"effective_coordination_number": 5.39, "oxygen_bond_angstrom": 2.283, "share_of_its_oxygens_on_Si": 0.33, "share_of_its_oxygens_on_Hf": 0.71}}, "Si_O_Si_bridges": 43, "oxygens_on_one_Si": 10, "O_O_bonds": 0}, "structure_from_the_learned_potentials": {"cell_angstrom": [10.5, 10.5, 29.0], "elements": "O O O O O Si Si O Si Si Si O Si Si O O O Si O Si Si O O Si Si Si O O O O O Si O O O O O O O O Si O O O Si O O O O O O O O Si O O O Si Si O Si Si Si O Si O Si O O O O O Hf O O O Hf O Hf O O O O O O O Hf O O O Hf Hf O O O O Hf O O O O O O Hf Hf O Hf O Hf O O Hf O O Hf Hf O O Hf O Hf O Hf O Hf O Hf O O Hf O Hf O O Hf O O O O O O O Hf Hf O O O Dy Ca Ca O O Dy O O O Ca Ca O Dy O Dy", "tags": "101011000000111100101101001100010011001110100001010111001011010010110110211222221212112212212221212111111112222111222112211211122212121221211211111111111111111111", "positions_angstrom": [[9.905, 7.393, 10.597], [6.463, 9.793, 5.292], [8.528, 5.981, 12.24], [7.145, 3.904, 5.673], [6.331, 4.689, 12.545], [9.236, 0.786, 8.993], [5.062, 9.721, 6.13], [4.737, 3.018, 6.216], [2.286, 0.317, 6.21], [1.471, 7.931, 7.479], [6.609, 5.971, 8.565], [3.157, 4.156, 7.946], [3.173, 6.619, 11.067], [9.792, 5.882, 11.216], [1.24, 8.314, 9.068], [4.029, 5.438, 11.748], [5.326, 6.929, 8.191], [5.747, 4.28, 6.408], [2.326, 7.415, 12.144], [3.699, 2.698, 7.406], [0.151, 8.792, 10.213], [5.05, 3.038, 11.061], [3.79, 0.089, 5.574], [4.831, 4.155, 12.247], [8.681, 3.822, 6.241], [6.807, 9.943, 8.56], [9.538, 9.836, 9.598], [4.224, 7.837, 10.582], [4.597, 8.189, 6.02], [6.177, 4.528, 7.959], [0.676, 4.201, 8.585], [3.925, 2.176, 10.162], [8.748, 3.639, 7.861], [8.982, 10.395, 5.353], [0.56, 5.362, 11.978], [6.767, 5.829, 10.146], [1.889, 9.407, 6.922], [8.011, 6.479, 7.845], [9.744, 2.141, 9.796], [7.574, 0.828, 9.015], [2.174, 4.376, 9.205], [4.516, 2.015, 8.625], [4.12, 3.492, 13.526], [9.978, 0.842, 7.569], [9.97, 1.032, 5.953], [5.452, 10.163, 7.669], [8.366, 7.775, 5.53], [2.562, 3.118, 10.194], [2.732, 6.909, 7.227], [0.717, 9.7, 11.411], [0.962, 0.732, 5.346], [1.446, 2.668, 13.761], [3.862, 0.779, 10.871], [4.969, 10.093, 13.999], [9.45, 2.54, 5.594], [2.49, 1.681, 7.083], [6.375, 7.367, 12.083], [7.912, 9.303, 5.871], [5.59, 8.449, 11.21], [6.417, 9.251, 10.025], [9.066, 6.73, 6.585], [7.015, 5.926, 11.753], [4.341, 6.862, 6.881], [4.889, 5.607, 5.976], [2.689, 3.503, 14.396], [9.337, 5.275, 5.903], [9.745, 3.668, 9.116], [5.25, 9.524, 12.409], [0.046, 7.358, 6.915], [2.436, 5.845, 9.832], [9.248, 4.75, 10.168], [7.828, 9.237, 7.505], [9.642, 9.354, 22.168], [1.479, 10.464, 16.687], [4.167, 2.318, 19.982], [0.255, 0.604, 21.888], [6.974, 7.604, 23.259], [5.822, 2.354, 23.698], [4.383, 2.352, 22.178], [3.014, 9.346, 23.64], [9.07, 2.528, 15.003], [0.57, 5.855, 23.704], [3.16, 7.963, 17.442], [5.823, 5.858, 23.698], [5.792, 7.022, 17.862], [9.412, 2.356, 19.954], [6.974, 4.105, 23.264], [3.013, 5.849, 23.652], [10.261, 0.277, 14.615], [0.256, 4.103, 21.891], [9.639, 2.355, 22.171], [2.931, 7.471, 19.328], [2.977, 0.603, 21.693], [5.503, 4.102, 21.882], [3.014, 2.345, 23.657], [4.481, 9.053, 19.941], [9.641, 5.855, 22.167], [2.191, 5.523, 18.845], [0.57, 2.352, 23.708], [8.331, 9.282, 15.412], [4.562, 4.063, 17.775], [2.324, 5.046, 14.774], [9.706, 5.86, 20.045], [4.748, 0.498, 19.283], [8.943, 4.341, 15.885], [4.321, 0.338, 17.402], [10.285, 9.298, 16.142], [5.504, 7.601, 21.873], [4.385, 5.85, 22.178], [2.98, 7.59, 21.692], [8.261, 2.358, 23.636], [9.8, 7.709, 19.227], [1.443, 8.257, 15.214], [4.407, 5.989, 20.078], [1.722, 7.6, 23.277], [1.721, 4.099, 23.284], [8.23, 4.104, 21.679], [8.3, 0.92, 12.64], [2.991, 9.358, 16.069], [8.23, 0.608, 21.679], [6.971, 0.605, 23.261], [6.986, 5.605, 19.785], [3.575, 4.269, 19.457], [8.261, 9.355, 23.629], [8.53, 4.182, 19.515], [6.721, 4.182, 15.908], [8.646, 0.576, 19.335], [2.978, 4.092, 21.7], [0.571, 9.352, 23.705], [4.387, 9.351, 22.17], [6.919, 0.962, 16.244], [1.723, 0.6, 23.279], [0.091, 3.721, 16.878], [0.258, 7.605, 21.883], [6.374, 5.038, 17.695], [5.823, 9.354, 23.691], [8.262, 5.858, 23.631], [9.6, 9.546, 20.131], [8.232, 7.602, 21.676], [7.809, 8.338, 18.814], [6.662, 0.282, 19.033], [5.501, 0.604, 21.876], [8.198, 0.757, 14.629], [6.35, 7.405, 19.727], [1.214, 8.193, 19.491], [9.95, 5.75, 15.027], [5.828, 0.964, 13.941], [1.071, 6.466, 13.758], [6.391, 1.073, 11.649], [1.154, 5.781, 16.822], [10.197, 7.646, 17.312], [3.063, 2.64, 15.73], [0.757, 1.923, 15.84], [3.351, 10.238, 14.096], [7.029, 3.282, 18.638], [8.466, 5.225, 17.668], [0.016, 1.218, 12.481], [2.812, 9.641, 11.947], [5.204, 9.128, 15.284], [5.306, 2.381, 16.098], [9.373, 0.081, 17.572], [6.783, 9.39, 16.935]]}, "structure_after_r2SCAN": {"cell_angstrom": [10.5, 10.5, 29.0], "elements": "O O O O O Si Si O Si Si Si O Si Si O O O Si O Si Si O O Si Si Si O O O O O Si O O O O O O O O Si O O O Si O O O O O O O O Si O O O Si Si O Si Si Si O Si O Si O O O O O Hf O O O Hf O Hf O O O O O O O Hf O O O Hf Hf O O O O Hf O O O O O O Hf Hf O Hf O Hf O O Hf O O Hf Hf O O Hf O Hf O Hf O Hf O Hf O O Hf O Hf O O Hf O O O O O O O Hf Hf O O O Dy Ca Ca O O Dy O O O Ca Ca O Dy O Dy", "tags": "101011000000111100101101001100010011001110100001010111001011010010110110211222221212112212212221212111111112222111222112211211122212121221211211111111111111111111", "positions_angstrom": [[9.967, 7.409, 10.665], [6.463, 9.793, 5.292], [8.613, 5.909, 12.249], [7.145, 3.904, 5.673], [6.346, 4.735, 12.515], [9.243, 0.77, 9.004], [5.062, 9.721, 6.13], [4.737, 3.018, 6.216], [2.286, 0.317, 6.21], [1.471, 7.931, 7.479], [6.609, 5.971, 8.565], [3.157, 4.156, 7.946], [3.201, 6.577, 11.08], [9.865, 5.868, 11.209], [1.248, 8.291, 9.062], [3.887, 5.384, 11.956], [5.326, 6.929, 8.191], [5.747, 4.28, 6.408], [2.296, 7.43, 12.057], [3.699, 2.698, 7.406], [0.191, 8.808, 10.222], [5.074, 3.136, 10.967], [3.79, 0.089, 5.574], [4.868, 4.144, 12.245], [8.681, 3.822, 6.241], [6.807, 9.943, 8.56], [9.548, 9.809, 9.577], [4.334, 7.697, 10.606], [4.597, 8.189, 6.02], [6.177, 4.528, 7.959], [0.676, 4.201, 8.585], [3.954, 2.187, 10.164], [8.748, 3.639, 7.861], [8.982, 10.395, 5.353], [0.653, 5.245, 11.856], [6.784, 5.849, 10.146], [1.889, 9.407, 6.922], [8.011, 6.479, 7.845], [9.738, 2.144, 9.794], [7.582, 0.822, 9.013], [2.178, 4.346, 9.211], [4.516, 2.015, 8.625], [4.35, 3.275, 13.486], [9.978, 0.842, 7.569], [9.97, 1.032, 5.953], [5.452, 10.163, 7.669], [8.366, 7.775, 5.53], [2.551, 3.069, 10.178], [2.732, 6.909, 7.227], [0.797, 9.793, 11.324], [0.962, 0.732, 5.346], [1.73, 2.386, 13.712], [3.963, 0.81, 10.916], [5.101, 9.912, 13.953], [9.45, 2.54, 5.594], [2.49, 1.681, 7.083], [6.539, 7.402, 12.083], [7.912, 9.303, 5.871], [5.674, 8.398, 11.182], [6.447, 9.186, 9.97], [9.066, 6.73, 6.585], [7.105, 5.935, 11.747], [4.341, 6.862, 6.881], [4.889, 5.607, 5.976], [2.968, 3.174, 14.408], [9.337, 5.275, 5.903], [9.744, 3.673, 9.116], [5.301, 9.497, 12.322], [0.046, 7.358, 6.915], [2.536, 5.798, 9.819], [9.247, 4.789, 10.13], [7.828, 9.237, 7.505], [10.131, 8.891, 21.94], [1.781, 10.032, 16.628], [4.622, 1.879, 19.771], [0.744, 0.141, 21.66], [7.463, 7.141, 23.031], [6.311, 1.891, 23.47], [4.872, 1.889, 21.95], [3.503, 8.883, 23.412], [9.458, 2.139, 14.697], [1.059, 5.392, 23.476], [3.585, 7.514, 17.289], [6.312, 5.394, 23.47], [6.238, 6.673, 17.631], [9.816, 1.889, 19.73], [7.464, 3.642, 23.036], [3.502, 5.386, 23.424], [10.57, -0.114, 14.466], [0.745, 3.639, 21.663], [10.128, 1.891, 21.942], [3.337, 6.979, 19.151], [3.466, 0.14, 21.465], [5.992, 3.639, 21.654], [3.503, 1.882, 23.429], [4.947, 8.56, 19.734], [10.13, 5.391, 21.939], [2.608, 5.042, 18.674], [1.06, 1.888, 23.48], [8.623, 8.863, 15.273], [4.996, 3.673, 17.574], [2.607, 4.7, 14.826], [10.178, 5.385, 19.806], [5.115, 0.039, 19.129], [9.268, 3.908, 15.666], [4.653, -0.117, 17.255], [10.591, 8.897, 15.989], [5.993, 7.137, 21.644], [4.874, 5.387, 21.949], [3.469, 7.127, 21.464], [8.75, 1.895, 23.408], [10.147, 7.273, 19.059], [1.75, 7.867, 15.107], [4.871, 5.522, 19.84], [2.212, 7.136, 23.049], [2.21, 3.636, 23.056], [8.719, 3.641, 21.451], [8.368, 0.629, 12.57], [3.295, 8.961, 16.003], [8.719, 0.145, 21.451], [7.46, 0.142, 23.033], [7.455, 5.229, 19.552], [4.005, 3.811, 19.258], [8.75, 8.892, 23.4], [8.975, 3.737, 19.268], [7.099, 3.775, 15.699], [9.027, 0.111, 19.146], [3.467, 3.629, 21.472], [1.06, 8.889, 23.477], [4.876, 8.888, 21.942], [7.254, 0.566, 16.082], [2.212, 0.137, 23.051], [0.33, 3.25, 16.778], [0.747, 7.142, 21.655], [6.794, 4.676, 17.485], [6.312, 8.891, 23.463], [8.751, 5.395, 23.403], [10.108, 9.13, 19.902], [8.721, 7.139, 21.448], [8.178, 8.06, 18.682], [7.013, -0.081, 18.815], [5.99, 0.141, 21.648], [8.52, 0.34, 14.528], [6.751, 7.01, 19.521], [1.594, 7.634, 19.231], [10.275, 5.342, 14.862], [5.865, 0.827, 13.952], [1.425, 6.111, 13.71], [6.402, 1.089, 11.739], [1.359, 5.343, 16.796], [10.461, 7.256, 17.142], [3.346, 2.245, 15.686], [1.08, 1.476, 15.758], [3.494, 10.004, 14.121], [7.453, 2.897, 18.39], [8.856, 4.864, 17.429], [0.073, 1.283, 12.468], [2.84, 9.653, 11.982], [5.466, 8.826, 15.092], [5.638, 2.013, 16.024], [9.727, -0.22, 17.336], [7.052, 8.976, 16.771]]}, "notes_on_the_results": {"known_limit": "Where our DFT code holds a lanthanide's 4f shell in the core, it uses pslibrary's PAW files with an added f projector. That projector was set by agreement with VASP, so a repeat in VASP isn't wholly independent. "}, "run_times": ["melt and quench of 2 cells with the learned potential PET-MAD, 64 runs (162 atoms): 2,986 to 5,353 s each on 4 vCPUs (AMD EPYC, Intel Xeon).", "r²SCAN relaxation in our DFT code, 128 runs (162 atoms): 137 to 1,012 s each on 16 vCPUs (AMD EPYC, Intel Xeon).", "HSE06 single point in our DFT code, 4 runs (162 atoms): 480 to 729 s each on 16 vCPUs (AMD EPYC)."]}